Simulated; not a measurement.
{"formula": "Mg3CdTe4", "space_group": "P-43m", "property": "a dopant's or impurity's charge states, levels and formation energy", "of": {"defect": "La on Cd's site"}, "series": ["Guests on Cd's site in Mg3CdTe4 (P-43m)", "La on Cd's site in different crystals"], "results": {"r²SCAN+rVV10": {"method": {"name": "r²SCAN+rVV10 supercell at one k-point, searched from several starting structures in PBEsol, corrected for its size, and set against HSE06's band edges, with the energies of the states that are stable or nearly so from a larger supercell of 96 atoms", "program": "VASP 6.6.1 for the supercells and the alignment of the band edges, and our DFT code for the host's permittivities, gap in HSE06 and competing phases, with our own scripts for the search, the relaxations and the size correction", "known_error": "As it's run here, 16 levels of single donors were 0.12 eV from measured ones on average, or 39% of their mean depth. It gave no value for 4 more, which may be the harder ones. The tests of the method as it's run here weren't blind: the calculation, and our rules for which values count, were refined after results on those cases had been seen, though nothing was fitted to them. With earlier builds and no larger supercell, a blind test missed our pass mark on 20 donors, whose depths were 0.15 eV from measured ones on average (75% of the mean depth). Formation energies were checked only for 8 interstitial 3d metals in Si, and were 0.43 eV (16%) from measured ones on average, and mostly too low.", "formation_energies": "They are VASP's, all raised by 0.01 eV, which is our DFT code's difference from it on single points at a charge of +1, each with its own elements. That is because VASP's PAW files here are lighter."}, "values": {"host_band_gap_in_HSE06_eV": 2.75, "stable_charges": [1, 0], "further_charges_may_be_stable": true, "transition_levels": [{"charges": "+1/0", "above_valence_band_eV": null, "below_conduction_band_eV": null}], "formation_energy_with_fermi_level_at_valence_band_top_eV": {"+1": 0.05, "0": null, "-1": 5.78}, "formation_energy_with_fermi_level_in_mid_gap_eV": 1.42, "growth_for_these_energies": {"favours_the_defect": "most", "chemical_potentials_from_elements_at_0_K_eV": {"La": -3.14, "Cd": 0.0}, "in_equilibrium_with": ["elemental Cd", "solid CdTe from the Materials Project", "solid La₂Te₃ (structure by analogy)"]}, "unpaired_electrons": {"+1": 0, "0": 1}}, "bader_charges": {"method": "Bader's partition of r²SCAN+rVV10's density in our DFT code, on VASP's structures and spins, in units of e. They are usually much smaller than formal charges.", "by_the_cell's_charge": {"+1": {"guest": 1.76, "atom_that_it_replaces": 0.62, "nearest_neighbours": [{"element": "Te", "count": 4, "mean_charge": -1.46, "in_the_perfect_crystal": -1.36}]}}}, "second_code": {"method": "Our DFT code repeated the stable states in r²SCAN+rVV10 as single points on VASP's structures and spins, with its own PAW files and its own energies of the elements. It then searched each for a lower electronic state, with the spin free and the atoms held. The structures, the band edges, any change in a larger supercell and any hydrogen-like estimate are taken from the first calculation, so those aren't checked. For a localised carrier only the closed shell at its structure was repeated, since its energy is taken from that.", "formation_energy_from_the_elements_in_mid_gap": {"VASP_eV": -1.73, "dft_eV": -1.72, "difference_as_percent": 0.5}, "search_by_charge": {"+1": "It found no state more than 0.05 eV lower."}}}, "HSE06": {"method": {"name": "HSE06 supercell at one k-point, with the atoms relaxed from where r²SCAN+rVV10 left them after a search in PBEsol, and corrected for its size, with r²SCAN+rVV10's changes of energy in a larger supercell of 96 atoms", "program": "Our DFT code, after the semilocal runs in VASP 6.6.1, with our own scripts for the search, the relaxations and the size correction", "known_error": "As it's run here, 19 levels of single donors were 0.10 eV from measured ones on average, or 32% of their mean depth. It gave no value for 1 more, which may be the harder ones. The tests of the method as it's run here weren't blind: the calculation, and our rules for which values count, were refined after results on those cases had been seen, though nothing was fitted to them. With an earlier build of VASP, no larger supercell and the atoms held, a blind test missed our pass mark on 20 donors, whose depths were 0.13 eV from measured ones on average (59% of the mean depth)."}, "values": {"host_band_gap_eV": 2.75, "stable_charges": null, "transition_levels": [{"charges": "+1/0", "above_valence_band_eV": null, "below_conduction_band_eV": null}]}}, "DD-RSH-CAM": {"method": {"name": "DD-RSH-CAM supercell at one k-point, with the atoms relaxed from where r²SCAN+rVV10 left them after a search in PBEsol, and corrected for its size, with r²SCAN+rVV10's changes of energy in a larger supercell of 96 atoms", "program": "Our DFT code, after the semilocal runs in VASP 6.6.1, with our own scripts for the search, the relaxations and the size correction", "known_error": "As it's run here, 20 levels of single donors were 0.15 eV from measured ones on average, or 50% of their mean depth, and mostly too deep. The tests of the method as it's run here weren't blind: the calculation, and our rules for which values count, were refined after results on those cases had been seen, though nothing was fitted to them. With an earlier build of VASP, no larger supercell and the atoms held, a blind test missed our pass mark on 17 donors, whose depths were 0.19 eV from measured ones on average (79% of the mean depth)."}, "values": {"host_band_gap_eV": 3.36, "stable_charges": null, "transition_levels": [{"charges": "+1/0", "above_valence_band_eV": null, "below_conduction_band_eV": null}, {"charges": "0/-1", "above_valence_band_eV": null, "below_conduction_band_eV": null}]}}}, "formation_energy_from_the_elements_in_mid_gap": {"about": "The guest comes from its element at 0 K, and any atom that it replaces returns to its own, so no compound limits their chemical potentials. The Fermi level is in the middle of HSE06's gap, and each method has its own lowest charge there. The elements have r²SCAN's structures and magnetic orders in each method, but for weak moments and moves worth under 0.05 eV, and any change that r²SCAN found in a larger supercell is added in each. Unless it's noted otherwise, the r²SCAN and rev-vdW-DF2 values are VASP's, shifted by our DFT code's difference from it on single points in r²SCAN. The HSE06 value comes from the same code and supercells as its levels, with no dispersion forces. The rev-vdW-DF2 value comes from single points in VASP on r²SCAN's structures and spins, at each charge within 0.5 eV of the lowest in r²SCAN. HSE06's and rev-vdW-DF2's formation energies haven't been checked against measurements. HSE06's value rests on elemental La, and a hybrid is poorly suited to a metal with partly filled d bands.", "r²SCAN+rVV10": {"program": "VASP, shifted towards our DFT code", "charge": 1, "energy_eV": -1.72}, "HSE06": {"program": "our DFT code", "charge": 1, "energy_eV": -1.65, "by_charge_with_fermi_level_at_valence_band_top_eV": {"+1": -3.02}}, "rev-vdW-DF2": {"program": "VASP, shifted towards our DFT code", "charge": 1, "energy_eV": -1.33}, "agreement": {"on_the_sign": "they agree", "spread_eV": 0.39, "spread_as_percent_of_the_mean_size": 25}}, "explaining_quantities": {"about": "These are for the first supercell, and the charges that came out stable, except those whose energy is only an estimate. Each functional relaxes from the last one's structure, and stops once it's predicted to gain under 8 meV more (16 in r²SCAN, after its first step), so distances may be a few hundredths of an Å off its own minimum, or still the last one's. One k-point can split bonds that should be equal, by as much as 6% for a soft centre in a narrow gap, and so a splitting of that size doesn't show a real distortion. A guest's move off its site may be false too. Orbitals are Kohn–Sham ones at the supercell's one k-point, which misses the band edges, and count from that functional's own valence-band top with no correction for the cell's charge, so they aren't transition levels. The nearest atoms needn't all be bonded.", "host_band_edges_on_r²SCAN+rVV10's_structure_with_the_mean_potentials_aligned": {"r²SCAN+rVV10": {"valence_band_top_eV": 0.0, "conduction_band_bottom_eV": 2.4}, "HSE06": {"valence_band_top_eV": -0.29, "conduction_band_bottom_eV": 2.46}}, "host_static_permittivity_in_r²SCAN_principal_values": [7.9, 7.9, 7.9], "r²SCAN+rVV10": {"moments_and_shares": "within VASP's atomic spheres", "nearest_atoms_of_the_replaced_atom_Å": {"Te": [2.83, 2.83, 2.83, 2.83]}, "by_charge": {"+1": {"no_atom_moved_in_this_functional": true, "nearest_atoms_Å": {"Te": [3.07, 3.08, 3.08, 3.08]}, "guest_off_its_site_Å": 0.02, "largest_move_of_a_host_atom_Å": 0.26, "the_cell's_moment_μB": 0, "highest_filled_orbital": {"eV": -0.34, "percent_on_the_guest": 1}, "lowest_empty_orbital": {"eV": 2.49, "percent_on_the_guest": 98}}, "0": {"is_settled": false, "nearest_atoms_Å": {"Te": [3.2, 3.21, 3.22, 3.22]}, "guest_off_its_site_Å": 0.05, "largest_move_of_a_host_atom_Å": 0.43, "percent_of_the_trapped_carrier_on_the_guest": 99}}}, "HSE06": {"moments_and_shares": "Hirshfeld's and Voronoi's, in our DFT code", "nearest_atoms_of_the_replaced_atom_Å": {"Te": [2.83, 2.83, 2.83, 2.83]}, "by_charge": {"+1": {"is_settled": false, "no_atom_moved_in_this_functional": true, "nearest_atoms_Å": {"Te": [3.07, 3.08, 3.08, 3.08]}, "guest_off_its_site_Å": 0.02, "largest_move_of_a_host_atom_Å": 0.26, "the_cell's_moment_μB": 0, "highest_filled_orbital": {"eV": -0.35, "percent_on_the_guest": 1}, "lowest_empty_orbital": {"eV": 3.17, "percent_on_the_guest": 55}}}}, "DD-RSH-CAM": {"moments_and_shares": "Hirshfeld's and Voronoi's, in our DFT code", "nearest_atoms_of_the_replaced_atom_Å": {"Te": [2.84, 2.84, 2.84, 2.84]}, "by_charge": {"+1": {"is_settled": false, "nearest_atoms_Å": {"Te": [3.05, 3.05, 3.06, 3.06]}, "guest_off_its_site_Å": 0.02, "largest_move_of_a_host_atom_Å": 0.23, "the_cell's_moment_μB": 0, "highest_filled_orbital": {"eV": -0.37, "percent_on_the_guest": 1}, "lowest_empty_orbital": {"eV": 3.71, "percent_on_the_guest": 54}}, "0": {"is_settled": false, "nearest_atoms_Å": {"Te": [3.1, 3.1, 3.13, 3.14]}, "guest_off_its_site_Å": 0.05, "largest_move_of_a_host_atom_Å": 0.3, "the_cell's_moment_μB": 1, "moment_on_the_guest_μB": 0.64, "highest_filled_orbital": {"eV": 2.9, "percent_on_the_guest": 61}, "lowest_empty_orbital": {"eV": 4.17}}, "-1": {"is_settled": false, "nearest_atoms_Å": {"Te": [3.07, 3.08, 3.09, 3.29], "Mg": [3.62, 3.63, 3.69]}, "guest_off_its_site_Å": 0.4, "largest_move_of_a_host_atom_Å": 0.81, "the_cell's_moment_μB": 0, "highest_filled_orbital": {"eV": 1.86, "percent_on_the_guest": 16}, "lowest_empty_orbital": {"eV": 3.89, "percent_on_the_guest": 41}}}}}, "structure": {"host": {"relaxed_in": "r²SCAN+rVV10", "relaxed_by": "our DFT code", "cell": {"a": 6.458}, "sites": [["Mg", "3c", 0, 0.5, 0.5], ["Cd", "1a", 0, 0, 0], ["Te", "4e", 0.2529, 0.2529, 0.2529]], "starting_structure": "an ordered model of a disordered alloy, made by putting other elements into a structure from the Materials Project or the Crystallography Open Database and relaxing it with the learned potential PET-OMat"}, "defect_in_r²SCAN+rVV10": {"supercell_vectors_Å": [[6.458, -6.458, 6.458], [6.458, -6.458, -6.458], [6.458, 12.917, 0.0]], "the_16_nearest_atoms_from_the_guest_by_charge_Å": {"+1": [["Te", 1.79, 1.77, 1.77], ["Te", -1.77, -1.8, 1.75], ["Te", 1.75, -1.79, -1.8], ["Te", -1.77, 1.76, -1.81], ["Mg", -3.3, 3.28, -0.01], ["Mg", -0.01, 3.3, 3.3], ["Mg", -3.31, -0.02, 3.29], ["Mg", 3.3, -3.3, -0.01], ["Mg", 3.31, -0.02, 3.3], ["Mg", 3.31, 3.3, -0.03], ["Mg", 3.3, 0.0, -3.31], ["Mg", 0.01, -3.32, 3.3], ["Mg", 0.03, 3.3, -3.32], ["Mg", -3.31, -0.04, -3.32], ["Mg", -3.31, -3.33, -0.03], ["Mg", -0.03, -3.33, -3.32]], "0, not settled": [["Te", -1.87, -1.88, 1.79], ["Te", 1.8, -1.84, -1.91], ["Te", 1.88, 1.87, 1.82], ["Te", -1.84, 1.82, -1.92], ["Mg", 0.0, 3.29, 3.26], ["Mg", -3.31, -0.04, 3.25], ["Mg", 3.3, 0.0, 3.26], ["Mg", 3.28, -3.28, -0.08], ["Mg", -3.31, 3.25, -0.08], ["Mg", -0.03, -3.32, 3.25], ["Mg", 3.3, 3.31, -0.05], ["Mg", -3.31, -3.33, -0.05], ["Mg", 3.28, -0.03, -3.37], ["Mg", -0.02, 3.29, -3.37], ["Mg", -3.31, -0.01, -3.37], ["Mg", -0.01, -3.32, -3.37]]}}}, "notes": {"on all the methods": ["Charges from +1 to −3 were calculated, in a supercell of 48 atoms whose images lie 11.2 Å apart. There, at one mean-value k-point, away from Γ, VASP relaxed 34 defect structures with PBEsol, and then, with r²SCAN+rVV10, the best at each charge that the defect held. A relaxation stops, often at its first step in the second functional, once it is predicted to gain under 4 meV more in the first or 8 meV in the second (16 after its first step), and that gain is counted. One that runs out of steps may have up to 50 meV left. The size correction (after Kumagai and Oba) uses a static permittivity of 7.9. Of the structures in PBEsol, 4 began from random distortions, at a charge of +1. Where PBEsol left other forms near the best there, the lowest few were relaxed in r²SCAN+rVV10 too. Last, nine in PBEsol began from the best structure of a nearby charge. That stage found no clearly lower state that is counted.", "Only the nearest neighbours are listed, so longer bonds may be left out.", "Every value leaves out spin–orbit coupling, which in r²SCAN+rVV10 narrows the host's gap by 0.26 eV (11%).", "The host was relaxed with its symmetry kept. On a coarser k-mesh that both codes took, VASP's gap with the supercell's PAW files differs from our DFT code's in HSE06 by −0.081 eV (−3.0%), and in DD-RSH-CAM by −0.085 eV (−2.5%). The conduction-band bottom is set by our DFT code's gap, so depths below it from VASP's cells would change by as much against VASP's own.", "DD-RSH-CAM's share of exact exchange comes from the electronic permittivity in r²SCAN, and wasn't made self-consistent. Fitted to the screening in the random-phase approximation on r²SCAN's bands, its inverse range is 1.11 Å⁻¹.", "The search can still miss a lower structure. In 91 settled defects of a random sample, twelve further random starting structures at each charge that they held lowered the least energy at some Fermi level by over 0.1 eV in 11, in r²SCAN's first supercell. The median of those falls was 0.4 eV (17% of the gap), and the largest 1.9 eV. Counting unstable charges too, 27 of 424 states fell by over 0.1 eV. This record's values include no such further random structures.", "To scale any error here, 0.1 eV is 3.6% of this crystal's gap in HSE06. The tests and other runs of ours that the methods' notes cite mostly used earlier builds of the programs."], "on r²SCAN+rVV10": ["Aligned by the mean electrostatic potential, HSE06's valence-band top lies 0.29 eV below r²SCAN+rVV10's, and its conduction-band bottom 0.06 eV above r²SCAN+rVV10's, whose gap is 2.40 eV with the supercell's settings. Unless it is said below, a deep level stays put while those edges move, so its depth changes by that edge's shift.", "With r²SCAN+rVV10, VASP also relaxed the states that are stable or nearly so in a larger supercell, of 96 atoms whose images lie 15.8 Å apart, and corrected them likewise. That changed their energies by −0.03 eV at +1 and 0.00 eV at 0 with the electron trapped. The results include those changes, while the structures and the relaxation that follows a capture are the first cell's. Any other charge takes the change of the nearest one that was repeated without a trapped carrier. Counting from the valence-band top, the first cell alone gave (+1/0) at 2.15 eV. Not all of that is settled.", "It isn't known whether the defect can turn negative.", "At a charge of +1, it has 4 Te at 3.08 Å, where Cd had 4 Te at 2.83 Å. At a charge of 0 the defect has the localised electron. 99% of its orbital is on one La. The La's 4 bonds to Te, of 3.08 Å, lengthen by 0.13 Å.", "These energies put the crystal 1 meV per atom above its competing phases of other formulas, which is within the functional's error, so it is taken as level with them, which narrows the chemical potentials' range or fixes them.", "The following capture's numbers are only for information, and aren't settled, since the energy of one of its two charges isn't. At a charge of 0 the defect can capture a hole from the valence-band top, which frees 2.18 eV. The atoms then move, by 3.6 amu^½ Å in mass-weighted distance, and give 0.38 eV to phonons, so the emission peaks at 1.80 eV. Of that relaxation, 0.10 eV is the correction for the cell's size, mostly for the ions' polarisation beyond it. The motion and its forces are only those within the cell. By the forces that set off that motion, the phonons' mean energy is 20 meV, and so the Huang–Rhys factor is 19. That makes the band 0.21 eV wide at half its height in the cold, and 0.34 eV at 300 K. The two states' parabolas cross 2.1 eV up, which is the classical barrier to capture without light. Any error in HSE06's gap passes into these energies.", "At a charge of −3 at least one starting structure didn't settle, or moved atoms too far out for this cell, and is left out. Where La has a partly filled d or f shell, its levels are less sure, since r²SCAN misplaces such a shell.", "At a charge of 0 the electron settles on La, whose empty 4f levels r²SCAN puts too low, so that charge's energy and levels aren't settled.", "These numbers aren't settled, and are only for information. With the Fermi level at the valence-band top, the formation energy came out at 2.23 eV at a charge of 0. A localised carrier's energy is from an orbital of the distorted cell without it, and moves with its band edge from r²SCAN to HSE06. Counted from the valence-band top, the runs put the level (+1/0) at 2.18 eV.", "With the Fermi level at the valence-band top, the formation energy is 9.24 eV at a charge of −2 and 12.77 eV at −3. By these runs those charges are never stable, and in a larger cell the defect may not keep them.", "HSE06 often makes so wide a gap too narrow, by a few tenths of an eV or, in the widest, by over 2 eV, so levels may lie further from one edge or both than is given, and one just inside the true gap may be missed. The edges' error also passes into the formation energies of charged states, and of those with a shallow or localised carrier.", "The chemical potentials rest on energies at 0 K in r²SCAN+rVV10, by our DFT code, of the elements, the host and any competing phases, each relaxed within its symmetry and searched for lower magnetic states in small cells. Those phases were picked from lists of known and predicted crystals by earlier calculations and learned potentials' estimates, so one may have been missed. Unmeasured cells that seem to be only the host with a little of the guest weren't counted.", "The potentials depend on a compound of which our lists have no measured structure. If it isn't really so stable, the defect would usually cost less."], "on HSE06": ["Our DFT code then relaxed the perfect cell and six of the defect's structures in HSE06, on the same lattice but without dispersion forces. The perfect cell's atoms hardly moved. The valence-band top and the gap of 2.75 eV are HSE06's by our DFT code for the crystal's own cell, whose atoms were relaxed likewise, but on a k-mesh and with its symmetry kept. That hardly changed the gap.", "The study in r²SCAN has these doubts. At a charge of 0 the electron settles on La, whose empty 4f levels r²SCAN puts too low, so that charge's energy and levels aren't settled. The hybrid started only from its structures, so a level beside a charge of 0 isn't settled here either.", "At each structure's end our DFT code searched for a lower electronic state, with the net spin free. The atoms were held in that search, so it can miss a state that is lower only once they have moved. For the states that count it found none more than 0.03 eV lower.", "With r²SCAN+rVV10, VASP also relaxed the states that are stable or nearly so in a larger supercell, of 96 atoms whose images lie 15.8 Å apart, and corrected them likewise. That changed their energies by −0.03 eV at +1 and 0.00 eV at 0. HSE06 wasn't run in that cell, and its energies at those charges are given the same changes. Any other charge takes the change of the nearest one that was repeated without a trapped carrier. Where its own electron is spread and not trapped, that state takes the change of the one without it.", "As the Fermi level rises through the gap, the defect's charge seems to go from +1 to 0. (+1/0) isn't settled: at a charge of 0, the study in r²SCAN, with self-interaction taken out, traps its electron, and the hybrid binds it less than that study does, and by under 0.6 eV if at all, starting from a structure from that study. It isn't known whether the defect can turn negative.", "Counting from the valence-band top, the study from r²SCAN+rVV10's energies, in the same gap, has (+1/0) at 2.18 eV. That study's energy at a charge of 0 isn't plain r²SCAN's, whose self-interaction tends to spread a carrier. The trapped electron's energy is taken from its orbital, as calculated in the same structure without that carrier. Not all of that study's levels are settled.", "At a charge of +1, it has 4 Te at 3.08 Å, where Cd had 4 Te at 2.83 Å.", "At a charge of −1 it can rearrange, but the best such structure that was found misses being stable by 0.23 eV where it comes nearest: it has 4 Te at 3.07 to 3.29 Å and 3 Mg at 3.61 to 3.68 Å, where Cd had 4 Te at 2.83 Å, and lies 0.4 Å off the site, and 3 Mg atoms have moved 0.7 to 0.8 Å towards the defect's site.", "The defect's own relaxation in HSE06 gained 0.00 eV at +1, 0.00 eV at −1, 0.01 eV at −2 and 0.01 eV at −3. With self-interaction taken out, the study in r²SCAN traps an electron 0.57 eV from the conduction-band bottom, at a charge of 0. Methods can differ by half an eV or more on such a carrier, even on one structure.", "At a charge of −3 at least one starting structure didn't settle, or moved atoms too far out for this cell, and is left out. Where La has a partly filled d or f shell, its levels are less sure, since its starting structures and spins come from semilocal functionals, and a hybrid too can misplace such a shell.", "These further numbers aren't settled. A state at a charge of 0 isn't counted, since a carrier is bound less than in r²SCAN with its self-interaction taken out. If it is counted, then by HSE06's own states, at +1, 0, −1, −2 and −3, (+1/0) lies 0.08 eV inside the conduction band.", "No starting structure put a second electron into the first one's distortion, so a state with two may lie lower than any here, which would deepen its level or add one.", "HSE06 often makes so wide a gap too narrow, by a few tenths of an eV or, in the widest, by over 2 eV, so levels may lie further from one edge or both than is given, and one just inside the true gap may be missed."], "on DD-RSH-CAM": ["Our DFT code then relaxed the perfect cell and eight of the defect's structures in DD-RSH-CAM, on the same lattice but without dispersion forces. The perfect cell's atoms moved by up to 0.01 Å, which gained 0.00 eV, and the defect's structures were given the same moves beforehand. The valence-band top and the gap of 3.36 eV are DD-RSH-CAM's by our DFT code for the crystal's own cell, whose atoms were relaxed likewise, but on a k-mesh and with its symmetry kept. That narrowed the gap by 0.01 eV. DD-RSH-CAM's share of exact exchange falls from 100% at short range to 18% at long range, which is the inverse of the crystal's electronic permittivity, and is half way between at 0.4 Å.", "The study in r²SCAN has these doubts. At a charge of 0 the electron settles on La, whose empty 4f levels r²SCAN puts too low, so that charge's energy and levels aren't settled. The hybrid started only from its structures, so a level beside a charge of 0 isn't settled here either.", "At each structure's end our DFT code searched for a lower electronic state, with the net spin free. The atoms were held in that search, so it can miss a state that is lower only once they have moved. For the states that count it found none more than 0.03 eV lower.", "With r²SCAN+rVV10, VASP also relaxed the states that are stable or nearly so in a larger supercell, of 96 atoms whose images lie 15.8 Å apart, and corrected them likewise. That changed their energies by −0.03 eV at +1 and 0.00 eV at 0. DD-RSH-CAM wasn't run in that cell, and its energies at those charges are given the same changes. Any other charge takes the change of the nearest one that was repeated without a trapped carrier. Where its own electron is spread and not trapped, that state takes the change of the one without it.", "As the Fermi level rises through the gap, the defect's charge seems to go from +1 to 0, then −1. (+1/0) isn't settled, and came out 3.12 eV above the valence-band top and 0.23 eV below the conduction-band bottom. (0/−1) isn't settled, and came out 3.27 eV above the valence-band top and 0.09 eV below the conduction-band bottom.", "Counting from the valence-band top, the study from r²SCAN+rVV10's energies, in HSE06's gap of 2.8 eV, has (+1/0) at 2.18 eV. That puts (+1/0) 0.57 eV below HSE06's conduction-band bottom. That study's energy at a charge of 0 isn't plain r²SCAN's, whose self-interaction tends to spread a carrier. The trapped electron's energy is taken from its orbital, as calculated in the same structure without that carrier. Not all of that study's levels are settled.", "At a charge of +1, it has 4 Te at 3.05 Å, where Cd had 4 Te at 2.84 Å. At a charge of 0, with one unpaired electron and 64% of the atoms' spin on one La, it has 4 Te at 3.10 to 3.14 Å, where Cd had 4 Te at 2.84 Å. At a charge of −1, it has 4 Te at 3.07 to 3.29 Å and 3 Mg at 3.62 to 3.69 Å, where Cd had 4 Te at 2.84 Å, and lies 0.4 Å off the site, and 3 Mg atoms have moved 0.7 to 0.8 Å towards the defect's site.", "The defect's own relaxation in DD-RSH-CAM gained 0.00 eV at +1, 0.11 eV at 0, 0.01 eV at −1, 0.02 eV at −2 and 0.01 eV at −3. With self-interaction taken out, the study in r²SCAN traps an electron 0.57 eV from the conduction-band bottom, at a charge of 0. Methods can differ by half an eV or more on such a carrier, even on one structure.", "The following capture's numbers are only for information, and aren't settled, since its level isn't. At a charge of 0 the defect can capture a hole from the valence-band top, which frees 3.12 eV. The atoms then move, by 2.2 amu^½ Å in mass-weighted distance, and give 0.19 eV to phonons, so the emission peaks at 2.93 eV. Of that relaxation, 0.10 eV is the correction for the cell's size, mostly for the ions' polarisation beyond it. The motion and its forces are only those within the cell. By the forces that set off that motion, the phonons' mean energy is 28 meV, and so the Huang–Rhys factor is 6.7. That makes the band 0.17 eV wide at half its height in the cold, and 0.25 eV at 300 K. The two states' parabolas cross 11.2 eV up, which is the classical barrier to capture without light. Any error in DD-RSH-CAM's gap passes into these energies.", "At a charge of −3 at least one starting structure didn't settle, or moved atoms too far out for this cell, and is left out. Where La has a partly filled d or f shell, its levels are less sure, since its starting structures and spins come from semilocal functionals, and a hybrid too can misplace such a shell.", "No starting structure put a second electron into the first one's distortion, so a state with two may lie lower than any here, which would deepen its level or add one."]}, "run_times": ["HSE06 single point, with a search for lower states, in our DFT code (48 atoms): 160 s on 8 vCPUs (AMD EPYC).", "HSE06 relaxation, with a search for lower states, in our DFT code, 7 runs (48 atoms): 78 to 816 s each on 8 vCPUs (AMD EPYC, Intel Xeon).", "HSE06 band edges of the host in our DFT code (8 atoms): 6 s on 16 vCPUs (AMD EPYC).", "HSE06 relaxation of the host's own cell in our DFT code (8 atoms): 12 s on 8 vCPUs (Intel Xeon).", "HSE06 band edges of the host in our DFT code (8 atoms): 13 s on 8 vCPUs (Intel Xeon).", "DD-RSH-CAM single point, with a search for lower states, in our DFT code, 2 runs (48 atoms): 190 to 216 s each on 8 vCPUs (AMD EPYC, Intel Xeon).", "DD-RSH-CAM relaxation, with a search for lower states, in our DFT code, 9 runs (48 atoms): 153 to 2,330 s each on 8 vCPUs (AMD EPYC, Intel Xeon).", "DD-RSH-CAM band edges of the host in our DFT code (8 atoms): 9 s on 16 vCPUs (AMD EPYC).", "DD-RSH-CAM relaxation of the host's own cell in our DFT code (8 atoms): 51 s on 8 vCPUs (Intel Xeon).", "DD-RSH-CAM band edges of the host in our DFT code (8 atoms): 52 s on 8 vCPUs (Intel Xeon).", "HSE06 single point of a reference in our DFT code, 2 runs (2 to 4 atoms): 17 to 62 s each on 8 vCPUs (AMD EPYC).", "r²SCAN+rVV10 single point, with a search for lower states, in our DFT code, 3 runs (48 atoms): 42 to 128 s each on 8 vCPUs (AMD EPYC, Intel Xeon).", "r²SCAN+rVV10 single point of a reference in our DFT code, 2 runs (2 to 4 atoms): 4 to 5 s each on 8 vCPUs (AMD EPYC)."]}